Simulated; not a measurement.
{"formula": "AlH3", "space_group": "R-3c", "property": "relaxed structure and ground state", "method": {"name": "MS2", "program": "VASP 6.6.1", "in_general": "The crystal is relaxed with density functional theory in VASP, a plane-wave PAW code, using MS2, a meta-GGA functional, with spin. DFT starts from a learned potential's guess (PET-MAD or PET-OMat) where that lies near the starting structure, and from the starting structure too where the guess goes far. A few collinear magnetic orders are tried wherever a moment survives, and the relaxation keeps the starting symmetry unless such an order lowers it. All this is at 0 K, for perfectly ordered crystals, without zero-point energy, spin–orbit coupling, a Hubbard U or long-range dispersion forces. VASP gives the energies, forces and stresses, and our own optimiser moves the atoms and the cell, with the stress corrected for the finite cutoff. In our tests, runs on one structure settled in states up to 0.17 eV per atom apart, and volumes were up to 8% too small."}, "values": {"volume_Å3_per_atom": 8.17, "density_g_per_cm3": 1.53, "formation_energy_eV_per_atom": -0.145, "band_gap_eV": 3.12, "least_direct_gap_eV": 3.24, "magnetic_order": "none"}, "structure": {"cell": {"a": 4.393, "c": 11.723}, "sites": [["Al", "6b", 0, 0, 0], ["H", "18e", 0.3665, 0, 0.25]], "relaxed_in": "MS2", "starting_structure": "a calculated one from the Materials Project", "before_relaxation": {"space_group": "R-3c", "cell": {"a": 4.407, "c": 11.711}, "sites": [["Al", "6b", 0, 0, 0], ["H", "18e", 0.3674, 0, 0.25]]}}, "notes_on_the_results": {"notes": ["Relaxed AlH₃: space group R-3c, 8 atoms in the primitive cell, 8.17 Å³ per atom, 1.53 g/cm³", "Neighbours: Al has 6 H at 1.70 Å [AlH₆ octahedron]. H has 2 Al at 1.70 Å (140° apart). The shortest Al–Al distance is 3.20 Å.", "Formation energy: −0.145 eV per atom, from fcc Al (space group Fm-3m) and H₂ molecules.", "Magnetism: no moments survive from a start with parallel spins.", "Band gap (MS2): 3.12 eV, indirect, from a point near k = (0.14, 0.25, 0.88) to Γ. The least direct gap is 3.24 eV, at Γ. Here k is in the reciprocal axes of the conventional cell."]}, "run_times": {"this_calculation": ["VASP, MS2 single point, 2 runs (8 atoms): 33 s (7×7×7 k-mesh) and 37 s (4×4×4 k-mesh, spin-polarised, light settings) on 4 vCPUs (AMD EPYC).", "The learned potential PET-OMat, finite-difference Hessian to precondition DFT's relaxation (8 atoms): 10 s on 4 vCPUs (AMD EPYC).", "VASP, MS2 relaxation (8 atoms, 4×4×4 k-mesh, 4 steps): 69 s on 4 vCPUs (AMD EPYC).", "VASP, MS2 single point with band energies (8 atoms, 162 k-points, bands at 151 k-points): 1.7 min on 4 vCPUs (AMD EPYC).", "Together these used 17 vCPU-minutes."]}}